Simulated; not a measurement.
{"property": "XPS core-level shifts at a defect", "host": "germanium", "formula": "Ge", "space_group": "Fd-3m", "defect": "an interstitial F next to an interstitial F", "symbol": "F_i–F_i(0)", "charge": 0, "series": ["Core-level shifts of F in germanium", "Core-level shifts of the host's atoms around an interstitial guest next to an interstitial F in germanium"], "method": "Every value is calculated by DFT, and not measured, in the plane-wave PAW program VASP 6.6.1. The cell has 216 sites, on the measured lattice (at 298 K, doi:10.1107/S0021889875010965), with one mean-value k-point, a cutoff of 410 eV, a finer grid for the density than usual and the PAW files F and Ge_GW. The Ge that gets a hole has Ge_d_GW instead, whose d shell is in the valence, both with the hole and without, but not in the relaxation or the table of atoms. The start is the lowest state of this charge in an earlier search of many sites, shapes and spins, in r²SCAN and HSE06. Its relaxation is in the meta-GGA r²SCAN, as a closed shell. That state's bonds, charges and core levels are used to choose at most three atoms, within 5.5 Å of the defect. On that structure, r²SCAN, the screened hybrid HSE06 and the GGA PBEsol give each one's binding energy as the difference of two total energies (ΔSCF), without and with a whole core hole. Its electron leaves the cell, the valence electrons relax, and the atoms and the other core electrons are held. The hole has no spin, and there is no spin–orbit coupling. Such an energy holds a constant of the PAW file, so only its shift is given, from a reference in the same supercell. Our own code aligns each cell with the perfect one by its far atoms' core levels, and takes out the potential of a charged defect's images, as Kumagai and Oba's point charges (Phys. Rev. B 89, 195205) in the crystal's calculated static permittivity. Bader charges are from critic2, with the smooth valence density summed in the whole density's basins, so they can differ from all-electron ones. The warm-ups start from neutral atoms' density, which in a charged cell draws a harmless warning from VASP's mixer (BRMIX).", "definitions": "A positive shift is to a higher binding energy. It's that between two peaks of one sample, with one Fermi level, in the limit of few defects. A defect that moves the Fermi level also moves all the peaks together, which isn't counted. A charged defect's own potential is counted, with no screening by free carriers or by a nearby defect of the other sign. The initial-state part is from the Kohn–Sham core level in the ground state, and the screening part is the rest, which is negative where the electrons screen the hole better than at the reference. The final state is the one that an SCF with a closed shell reached, and there are no satellites, widths or intensities. Few atoms lie beside a dilute defect, so a shift doesn't show that its peak could be seen. A small v is a vacancy.", "lab_check": "This method missed its lab check, whose mark was a mean miss of 25%. On 36 shifts of a host's atom with one or two known bonds changed, r²SCAN's mean miss was 0.63 eV, or 56% of the measured shifts' mean size (59% in HSE06 and 52% in PBEsol). Of the 34 that were measured at 0.3 eV or more, it gave 33 the right sign and 1 almost no shift, but it gave the smaller shift of Si–H in silicon the wrong sign. All are lines of O, C, Si, Ge or As, so no metal's line was checked, and none was measured at a lone defect in a bulk crystal. They are of the same bond at a surface, at an interface or in a film, where its strain, screening and charge differ. Our shift was too large in 13 of the 14 where our defect was charged (mostly O–H), and too small in 15 of the 22 where it was neutral. On 6 shifts between two forms of a guest, mostly in heavily doped or implanted samples, r²SCAN's mean miss was 2.55 eV (89%), with every sign right. Most of that miss is from two shifts in SiO₂ between forms of opposite charge, which it made about 2.5 times too large.", "known_error": "In our tests in r²SCAN, a cell about twice as large moved 35 shifts at 16 charged defects by a mean 0.02 eV (1.5% of their mean size) and at most 0.08, and 12 shifts at 6 neutral ones by a mean 0.04 eV (6%) and at most 0.15, at a deep defect in silicon. A cutoff of 600 eV with harder PAW files for the light elements moved 20 shifts by a mean 0.01 eV (0.7%). Like atoms' core levels in the perfect cells differ by up to 0.04 eV, and mostly by under 0.01, so a shift of under 0.1 eV means little. Searching 61 defects again, with three times the random moves, found a lower state at 7 of their 183 stable charges (4%).", "notes": ["With one k-point, atoms that should be alike beside a deep defect in silicon can differ in their places and shifts, and the most shifted of them is the one given. This host's narrow gap probably gives it the same error."], "lines": [{"line": "F 1s", "atom": "F1", "which": "the defect's own F", "neighbours_in_r²SCAN": "2 Ge at 1.94 to 2.15 Å and 1 F at 2.31 Å", "Bader_charge_in_r²SCAN_e": -0.77, "against": "the line of F_i(-1) in the same crystal", "shift_eV": {"r²SCAN": 2.27, "HSE06": 2.31, "PBEsol": 2.06}, "agreement_between_methods": "The three methods agree on the sign. They span 0.25 eV, or 11% of their mean size.", "parts_in_r²SCAN_eV": {"initial_state": 2.01, "screening": 0.26}, "alignment_and_images_included_in_r²SCAN_eV": 0.16, "reference_sites_in_r²SCAN": [{"neighbours": "10 Ge at 2.37 to 2.86 Å", "Bader_charge_e": -0.85}]}, {"line": "Ge 2p", "atom": "Ge4", "which": "the Ge whose bonds the defect changes most, or one of several such, which is on or near a site of its own, 1.9 Å from the nearest part of the defect", "neighbours_in_r²SCAN": "2 F at 1.94 to 2.15 Å and 3 Ge at 2.42 to 2.44 Å", "Bader_charge_in_r²SCAN_e": 0.62, "against": "the line of Ge in the perfect crystal", "shift_eV": {"r²SCAN": 0.74, "HSE06": 0.76, "PBEsol": 0.63}, "agreement_between_methods": "The three methods agree on the sign. They span 0.13 eV, or 18% of their mean size.", "parts_in_r²SCAN_eV": {"initial_state": 0.44, "screening": 0.3}, "alignment_and_images_included_in_r²SCAN_eV": 0.03, "reference_sites_in_r²SCAN": [{"neighbours": "4 Ge at 2.45 Å", "Bader_charge_e": 0.0}]}, {"line": "Ge 2p", "atom": "Ge5", "which": "of the Ge at and around the defect, the one with the largest negative initial-state shift, which is on or near a site of its own, 2.6 Å from the nearest part of the defect", "neighbours_in_r²SCAN": "4 Ge at 2.39 to 2.45 Å and 1 F at 2.65 Å", "Bader_charge_in_r²SCAN_e": 0.03, "against": "the line of Ge in the perfect crystal", "shift_eV": {"r²SCAN": -0.2, "HSE06": -0.2, "PBEsol": -0.18}, "agreement_between_methods": "The three methods agree on the sign. They span 0.02 eV, or 10% of their mean size.", "parts_in_r²SCAN_eV": {"initial_state": -0.16, "screening": -0.04}, "alignment_and_images_included_in_r²SCAN_eV": 0.03, "reference_sites_in_r²SCAN": [{"neighbours": "4 Ge at 2.45 Å", "Bader_charge_e": 0.0}]}], "structure_in_r²SCAN": {"shape": "One F lies between the sites, with 2 Ge at 1.94 to 2.15 Å and 1 F at 2.31 Å. One F lies between the sites, with 2 Ge at 1.94 to 2.15 Å and 1 F at 2.31 Å. Those two atoms are 2.31 Å apart. Of the host's other atoms, these have drawn apart: Ge–Ge from 2.45 to 3.39 Å.", "largest_force_eV_per_Å": 0.03, "triplet_above_the_closed_shell_at_this_structure_and_k_point_eV": 0.73, "references": {"F_i(-1)": "One F lies between the sites, with 10 Ge at 2.37 to 2.86 Å."}, "primitive_cell_Å": ["0.0000 2.8289 -2.8289", "-2.8285 -2.8288 0.0000", "0.0000 2.8289 2.8289"], "supercell_matrix": [[3, 6, 3], [3, 0, 3], [3, 0, -3]], "nearest_image_Å": 17}, "run_times": ["r²SCAN relaxation in VASP, with core levels and a triplet's single point, 2 runs (217 to 218 atoms): 1,601 to 2,688 s each on 16 vCPUs (AMD EPYC, Intel Xeon).", "r²SCAN relaxation of the perfect cell in VASP, with core levels (216 atoms): 403 s on 16 vCPUs (AMD EPYC).", "r²SCAN single point in VASP, and its Bader charges in critic2, 3 runs (216 to 218 atoms): 897 to 1,195 s each on 16 vCPUs (AMD EPYC).", "r²SCAN single points without a core hole and with each, in VASP, from a semilocal warm-up, 5 runs (216 to 218 atoms): 1,049 to 1,684 s each on 16 vCPUs (AMD EPYC).", "HSE06 single point without a core hole, in VASP, from a semilocal warm-up, 6 runs (216 to 218 atoms): 1,335 to 3,340 s each on 16 vCPUs (AMD EPYC, Intel Xeon).", "HSE06 single point with a core hole, in VASP, from a semilocal warm-up, 5 runs (216 to 218 atoms): 1,688 to 3,016 s each on 16 vCPUs (AMD EPYC).", "PBEsol single points without a core hole and with each, in VASP, from a semilocal warm-up, 5 runs (216 to 218 atoms): 379 to 775 s each on 16 vCPUs (AMD EPYC).", "PBEsol single point without a core hole, in VASP, from a semilocal warm-up (216 atoms): 180 s on 16 vCPUs (AMD EPYC)."]}